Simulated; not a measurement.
{"formula": "RbHoS2", "space_group": "R-3m", "property": "relaxed structure and formation energy", "method": {"name": "r²SCAN+rVV10", "program": "our DFT code", "known_error": "On compounds with a large volume per atom in our tests, it missed measured formation enthalpies by 0.06 eV per atom and volumes by 1.7% on average. Its competing phases and elements may have used one too. Put on one zero, their energies agreed within 0.13 meV per atom in nine of ten, but about one magnetic run in fifty ended in another state."}, "notes": ["A learned potential took the relaxation's first steps, and DFT finished it. No distortion of lower symmetry was looked for, except any that an order of spins or orbitals brings, so the crystal may be unstable against one.", "The hull is built from a list of measured and predicted phases of these elements, in the same method. Most of those were relaxed by a learned potential and then loosely by DFT, which in a few left the potential's cell as it was.", "Ho is calculated as trivalent, with its 4f electrons held in the core, so their moment and levels are left out. Its PAW file is pslibrary's, regenerated with an added f projector that was set by agreement with VASP.", "The gap in r²SCAN+rVV10 is usually too narrow, but the 4f levels that are left out, above all Pr's and Tb's, can really lie inside a wide gap, and make the real one narrower still."], "caution": "Some of these results are doubtful; see the notes after them.", "structure": {"cell": {"a": 4.016, "c": 22.819}, "sites": [["Rb", "3a", 0, 0, 0], ["Ho", "3b", 0, 0, 0.5], ["S", "6c", 0, 0, 0.231]], "relaxed_in": "r²SCAN+rVV10", "before_relaxation": {"source": "a measured one from the Crystallography Open Database", "space_group": "R-3m", "cell": {"a": 4.037, "c": 22.844}, "sites": [["Rb", "3a", 0, 0, 0], ["Ho", "3b", 0, 0, 0.5], ["S", "6c", 0, 0, 0.2309]]}}, "values": {"formation_energy_eV_per_atom": -2.178, "energy_above_hull_meV_per_atom": 0, "band_gap_eV": 2.61, "gap_is_direct": false, "least_direct_gap_eV": 3.31, "density_g_per_cm3": 4.92, "volume_Å3_per_atom": 26.56, "magnetic_order_without_4f_moments": "none", "dimensions_of_bonding": 3, "is_polar": false, "nearest_neighbours_Å": {"Ho–S": 2.74, "Rb–S": 3.29}, "neighbours": {"Rb": "6 S at 3.29 Å [RbS₆ octahedron, angles 75 to 105°]", "Ho": "6 S at 2.74 Å [HoS₆ octahedron, angles 86 to 94°]", "S": "3 Ho at 2.74 Å and 3 Rb at 3.29 Å"}, "lowest_mixture_of_other_formulas": [{"formula": "Ho2S3", "space_group": "Pnma", "share_of_atoms": 0.625, "formation_energy_eV_per_atom": -2.427, "structure_is_from": "the Materials Project"}, {"formula": "Rb2S", "space_group": "Fm-3m", "share_of_atoms": 0.375, "formation_energy_eV_per_atom": -1.227, "structure_is_from": "the Materials Project"}], "energy_above_that_mixture_meV_per_atom": -201}, "measured": ["Measured at 293 K: a = 4.037 Å and c = 22.844 Å (European Journal of Solid State and Inorganic Chemistry 33, 213, 1996; COD 4030786). The relaxed volume is 1.1% smaller. In the measured cell, the relaxed fractional coordinates put every atom within 0.01 Å of its measured place.", "Measured: volume 26.87 Å³/atom (293 K, diffraction)."], "notes_on_the_results": {"notes": ["The formation energy is relative to bcc Rb, hcp Ho (with weak ferromagnetic 5d moments in r²SCAN+rVV10; another order or stacking of that metal may lie slightly lower) and orthorhombic S₈.", "Another structure of this formula, one built by analogy with a form of CsHoS₂, in space group P6_3/mmc, lies 1 meV per atom above the crystal, which counts as a tie, and has nearly the same volume.", "The relaxed crystal is itself among the listed phases, one from the Materials Project, and the Materials Project or the COD lists a sample in its space group.", "Formation energies here have false steps from one lanthanide to the next. The energy above the hull mostly cancels these steps. These calculations overstate the lanthanides' contraction. In our r²SCAN tests against measured cells, insulators' volumes were typically 2% too large with Pr or Nd and 1 to 2% too small with Dy to Tm, against 0.5% too large with Y, La or Lu.", "No moments survive from a start with parallel spins.", "The band gap is indirect, from Γ to the zone-boundary point k = (0, 0.5, 1). The least direct gap lies at the zone-boundary point k = (0, 0.5, 1). Here k is in the reciprocal axes of the conventional cell."]}, "run_times": {"relaxation_and_ground_state": ["Our DFT code, r²SCAN+rVV10 single point, 2 runs (4 atoms): 6 s (400 k-points) and 7 s (100 k-points, spin-polarised) on 4 vCPUs (AMD EPYC).", "Our DFT code, r²SCAN+rVV10 relaxation (4 atoms, 100 k-points, 4 steps): 8 s on 4 vCPUs (AMD EPYC).", "Our DFT code, r²SCAN+rVV10 single point with band energies, 2 runs (4 atoms, 100 k-points): 5 s (bands at 8 k-points) and 6 s (bands at 68 k-points) on 4 vCPUs (AMD EPYC).", "Together these used 2.1 vCPU-minutes."]}}